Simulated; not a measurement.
{"formula": "IrPtZn6", "space_group": "Pmm2", "property": "optical response and colour of a metal", "method": {"name": "r²SCAN", "program": "dft", "known_error": "In our tests on 21 metals, its reflectance near 633 nm missed the measured one by 4 percentage points in the median, but by 19 to 28 in copper, TiN and AuAl₂, and in an earlier test by 38 in VN."}, "notes": ["The spectrum is that of independent particles, without local fields or spin–orbit coupling. The free electrons' damping isn't calculated, but taken as 0.1 eV. The transitions between bands are smeared by 0.1 eV, and their lifetimes, which would smooth peaks and dips, are left out.", "A reflectance is a flat surface's at normal incidence, and the colour is that of its mirror reflection in daylight. They and ε are means over polarisations. The film is free-standing and has that mean ε, and the sunlight is AM1.5G. The sphere is far smaller than the wavelength, and a value for a range is a mean over photon energy.", "The lowest plasmon is taken as the first energy at which ε₁ rises through zero with an ε₂ under 2, or under 5 if that zero is sharp. The strongest peak of energy loss can lie far higher. Over 8 eV ε₁ often grazes zero, so the plasmon can be many eV wide, and another zero could have counted. Its energy hasn't been tested against measurement."], "structure": {"cell": {"a": 4.319, "b": 5.314, "c": 4.834}, "sites": [["Ir", "1a", 0, 0, 0], ["Pt", "1d", 0.5, 0.5, 0.3497], ["Zn", "1b", 0, 0.5, 0.0337], ["Zn", "1c", 0.5, 0, 0.3049], ["Zn", "2g", 0, 0.2404, 0.5128], ["Zn", "2h", 0.5, 0.2534, 0.8363]], "relaxed_in": "r²SCAN", "starting_structure": "a calculated one from the Open Quantum Materials Database"}, "values": {"unscreened_plasma_energy_of_free_electrons_eV": 5.62, "least_unscreened_plasma_energy_over_polarisations_eV": 4.06, "polarisation_of_plasmon_and_onset": "along a", "lowest_plasmon_eV": 16.13, "interband_onset_eV": null, "reflectance_percent": {"450 nm": 50, "550 nm": 56, "633 nm": 63, "650 nm": 64}, "permittivity_at_633_nm": {"ε1": -8.1, "ε2": 19}, "interband_ε2": {"0.5 eV": 59, "0.75 eV": 42, "1 eV": 35, "1.25 eV": 28, "1.5 eV": 23, "2 eV": 18, "3 eV": 12, "5 eV": 8.4}, "plasmonic_quality_−ε1/ε2_at_633_nm": 0.43, "colour_CIELAB": {"L*": 80, "a*": 2, "b*": 7, "C*": 7}, "sunlight_absorbed_by_an_opaque_piece_percent": 36, "daylight_through_a_10_nm_film_percent": 27, "width_of_hyperbolic_range_eV": 0.0, "absorption_of_a_small_sphere_in_water_um2_per_um3": {"400 to 700 nm": 18, "700 to 1350 nm": 4.3}, "mean_interband_ε2_from_800_to_2500_nm": 37}, "ground_state": {"method": "r²SCAN", "program": "dft", "energy_above_hull_meV_per_atom": 14, "magnetic_order": "none"}, "notes_on_the_results": {"notes": ["The free electrons' plasma energy is 5.62 eV (7.2 along a, 4.1 along b and 5.1 along c). The plasmon is given for light polarised along a, where the crystal conducts best. With the transitions between bands, the lowest plasmon lies at 16.13 eV, where that polarisation's ε₁ rises through zero and ε₂, with the free electrons' part, is 1.2.", "For light polarised along a, the ε₂ of the transitions between bands is already over 1 at 0.3 eV, the lowest energy that is looked at, so no onset is given. A clear window, in which it stays under 1 just above the plasmon, is looked for only where the plasmon lies under 5 eV.", "At 633 nm, by axis, ε is −11 + 13i along a, −11 + 25i along b and −3.1 + 19i along c. Depending on the polarisation, it reflects 67% along a, 66% along b and 56% along c, a contrast of 11 points.", "The absorption of a small sphere of it in water has no strong, clear peak between 0.5 and 5 eV, but rises to 62 μm² per μm³ by 5 eV. The sphere's plasmon needs ε₁ near −3.5 and a small ε₂.", "From 2.61 eV to 3.23 eV, ε₁ is negative for one polarisation and positive for another, and that is the widest of several such stretches. But to count as hyperbolic it has to be larger in size than ε₂ in both, and no such range is 0.05 eV wide. Within that stretch it comes nearest at 2.84 eV, where ε is −3.0 + 10i along a, −2.3 + 10i along b and 1.7 + 16i along c."]}, "run_times": {"this_property": ["r²SCAN single point with independent-particle optics (8 atoms, 560 k-points, 280-point k-mesh for the optics, 101 bands, k·p interpolation between the k-points): 89 s on 4 vCPUs (AMD EPYC)."]}}